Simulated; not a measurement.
{"formula": "C9H7NO4Zn", "space_group": "C2/c", "property": "point defect", "of": {"defect": "Cl on O's site", "site": ["O", "8f", 0.0584, 0.097, 0.5719]}, "method": {"name": "DD-RSH-CAM supercell at one k-point, with the atoms held where r²SCAN+rVV10 left them after a search in PBEsol, and corrected for its size", "program": "VASP 6.6.1, with our DFT code for the band gap and the permittivities, and pydefect 0.10.1 for the correction", "known_error": "Seventeen donors' levels were 0.19 eV from measured ones on average, but the six deeper than 0.1 eV were 0.4 off and the worst 1.7."}, "notes": ["Charges from +1 to −1 were calculated, in a supercell of 88 atoms whose images lie 8.5 Å apart. There, at one mean-value k-point, away from Γ, VASP relaxed eleven defect structures with PBEsol, and then, with r²SCAN+rVV10, the best at each charge that the defect held. A relaxation stops, often at its first step in the second functional, once it is predicted to gain under 4 meV more in the first or 8 meV in the second, and that gain is counted. One that runs out of steps may have up to 50 meV left. The size correction (after Kumagai and Oba) uses a static permittivity of 4.2 to 5.0 by axis. Of two sites it is on the one that is lowest at a charge of +1, by 0.13 eV in PBEsol. Its other charges were started only there, and on another site its levels may differ.", "Only the nearest neighbours are listed, so longer bonds may be left out.", "In our tests on nine oxides of Zn, Cd or main-group metals, DD-RSH-CAM's gap was always wider than the measured one, by 0.7 eV on average. So this gap may be too wide, and levels may lie nearer one edge or both than is given.", "The remaining notes are on the crystal's structure and ground state.", "The gap in r²SCAN+rVV10 is typically 20 to 30% too narrow, by our tests."], "caution": "Some of these results are doubtful; see the notes after them.", "values": {"host_band_gap_eV": 6.39, "stable_charges": [1, 0], "further_charges_may_be_stable": true, "transition_levels": [{"charges": "+1/0", "above_valence_band_eV": 4.0, "below_conduction_band_eV": 2.39}]}, "structure": {"cell": {"a": 8.498, "b": 13.953, "c": 7.169, "beta": 112.53}, "sites": [["N", "4e", 0, 0.2316, 0.25], ["H", "4e", 0, 0.5061, 0.25], ["H", "8f", 0.1311, 0.2361, 0.8008], ["H", "8f", 0.1512, 0.3185, 0.6243], ["H", "8f", 0.2265, 0.165, 0.118], ["Zn", "4e", 0, 0.0846, 0.25], ["C", "4e", 0, 0.4284, 0.25], ["C", "8f", 0.1385, 0.2787, 0.2503], ["C", "8f", 0.1448, 0.3789, 0.2606], ["C", "8f", 0.1943, 0.0663, 0.7025], ["C", "8f", 0.2208, 0.2805, 0.7653], ["O", "8f", 0.0584, 0.097, 0.5719], ["O", "8f", 0.2093, 0.01, 0.304]], "relaxed_in": "r²SCAN+rVV10", "starting_structure": "a measured one from the Crystallography Open Database"}, "ground_state": {"method": "r²SCAN+rVV10", "program": "our DFT code", "energy_above_hull_meV_per_atom": 161, "magnetic_order": "none"}, "notes_on_the_results": {"notes": ["VASP then ran DD-RSH-CAM on three of the defect's structures and on the perfect cell, with the atoms held. Those are the states that were stable in r²SCAN or might become so, and the hybrid hasn't tested any other charge. The valence-band top is the perfect cell's highest level, moved by r²SCAN's step from its k-point to the true top, and the gap of 6.4 eV is DD-RSH-CAM's by our DFT code. DD-RSH-CAM's share of exact exchange falls from 100% at short range to 32% at long range, which is the inverse of the crystal's electronic permittivity, and is half way between at 0.4 Å.", "A charge of −1 isn't counted, since its last carriers may belong to the host, and stay near the defect only in so small a cell. But it may be a real state of the defect.", "As the Fermi level rises through the gap, the defect's charge seems to go from +1 to 0, then −1. (+1/0) lies 4.00 eV above the valence-band top and 2.39 eV below the conduction-band bottom. (0/−1) isn't settled, and came out 6.11 eV above the valence-band top and 0.28 eV below the conduction-band bottom.", "Counting from the valence-band top, the study from r²SCAN+rVV10's energies, in HSE06's gap of 4.7 eV, has (+1/0) at 2.83 eV. That puts (+1/0) 1.86 eV below HSE06's conduction-band bottom.", "At a charge of +1, it has 1 C at 1.72 Å, where O had 1 C at 1.25 Å, and lies 0.4 Å off the site. At a charge of 0, with one unpaired electron and 53% of the atoms' spin on two C and one O, it has 1 C at 1.77 Å, where O had 1 C at 1.25 Å, and lies 0.4 Å off the site. At a charge of −1, it has 1 C at 1.79 Å, where O had 1 C at 1.25 Å, and lies 0.4 Å off the site.", "At a charge of −1, DD-RSH-CAM leaves a force of 1.5 eV/Å, net of any in the perfect cell, on an atom, so that state might gain up to some tenths of an eV by relaxing.", "At a charge of −1 the extra electrons spread widely from each of the search's usual starting structures that settled in PBEsol, whose conduction band lies too low. A DX centre isn't ruled out."]}, "run_times": {"this_property": ["Our DFT code, r²SCAN DFPT permittivity and Born charges with their ground state (44 atoms, 24 k-points, further k-points of its own for the field's response): 26 s on 16 vCPUs (Intel Xeon).", "Our DFT code, RPA@r²SCAN dielectric matrix at one q-point with its ground state (44 atoms, 2 k-points, 1,638 empty bands, 150 eV screening cutoff): 1.8 min on 16 vCPUs (Intel Xeon).", "Our DFT code, DD-RSH-CAM single point (44 atoms, 20 k-points): 2.0 min on 16 vCPUs (Intel Xeon).", "Our DFT code, DD-RSH-CAM's screened stand-in single point with band energies (44 atoms, 20 k-points, bands at 2 k-points): 2.2 min on 16 vCPUs (Intel Xeon).", "Our DFT code, r²SCAN single point (44 atoms, 24 k-points): 13 s on 4 vCPUs (AMD EPYC).", "Our DFT code, r²SCAN single point (44 atoms, 120 k-points): 17 s on 16 vCPUs (AMD EPYC).", "Our DFT code, r²SCAN single point with band energies, 2 runs (44 atoms, 24 k-points): 9 s (bands at 38 k-points) and 17 s (bands at 81 k-points) on 16 vCPUs (AMD EPYC).", "Our DFT code, HSE06 single point with band energies (44 atoms, 20 k-points, bands at 2 k-points): 2.2 min on 16 vCPUs (AMD EPYC).", "Our DFT code, r²SCAN single point with band energies (44 atoms, 60 k-points, bands at 4 k-points): 12 s on 16 vCPUs (AMD EPYC).", "Our DFT code, r²SCAN DFPT Γ-point phonons, permittivity and Born charges with their ground state (44 atoms, 24 k-points, further k-points of its own for the field's response): 76 s on 16 vCPUs (AMD EPYC).", "pydefect, finite-size charge corrections, 12 runs: 2 s each on 4 vCPUs (AMD EPYC), summing to 24 s.", "Its runs, timed or not, include those on the perfect crystal, and the semilocal search for the defect's structures."]}}